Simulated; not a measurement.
{"formula": "Ca3AsN", "space_group": "Pnma", "property": "point defect", "of": {"defect": "interstitial H"}, "method": {"name": "DD-RSH-CAM supercell at one k-point, with the atoms held where r²SCAN left them after a search in PBEsol, and corrected for its size", "program": "VASP 6.6.1, with our DFT code for the band gap and the permittivities, and pydefect 0.10.1 for the correction", "known_error": "Hydrogen's levels were 0.13 eV from measured ones on average in eight semiconductors."}, "notes": ["Charges from +1 to −1 were calculated, in a supercell of 60 atoms whose images lie 9.5 Å apart. There, at one mean-value k-point, away from Γ, VASP relaxed twelve defect structures with PBEsol, and then, with r²SCAN, the best at each charge that the defect held. A relaxation stops, often at its first step in the second functional, once it is predicted to gain under 4 meV more in the first or 8 meV in the second, and that gain is counted. One that runs out of steps may have up to 50 meV left. The size correction (after Kumagai and Oba) uses a static permittivity of 23 to 26 by axis.", "Only its likeliest places were calculated, so a lower one may have been missed. Only the nearest neighbours are listed, so longer bonds may be left out.", "The remaining notes are on the crystal's structure and ground state.", "The gap in r²SCAN is typically 20 to 30% too narrow, by our tests."], "structure": {"cell": {"a": 6.699, "b": 9.502, "c": 6.701}, "sites": [["Ca", "4c", 0.0062, 0.25, 0.0396], ["Ca", "8d", 0.2186, 0.0204, 0.7186], ["As", "4c", 0.4834, 0.25, -0.0019], ["N", "4a", 0, 0, 0]], "relaxed_in": "r²SCAN", "starting_structure": "a measured one from the Crystallography Open Database"}, "values": {"host_band_gap_eV": 1.92, "stable_charges": [1, -1], "transition_levels": [{"charges": "+1/-1", "above_valence_band_eV": 1.58, "below_conduction_band_eV": 0.34}]}, "ground_state": {"method": "r²SCAN", "program": "our DFT code", "energy_above_hull_meV_per_atom": 0, "magnetic_order": "none"}, "notes_on_the_results": {"notes": ["VASP then ran DD-RSH-CAM on three of the defect's structures and on the perfect cell, with the atoms held. Those are the states that were stable in r²SCAN or might become so, and the hybrid hasn't tested any other charge. The valence-band top is the perfect cell's highest level, moved by r²SCAN's step from its k-point to the true top, and the gap of 1.9 eV is DD-RSH-CAM's by our DFT code. DD-RSH-CAM's share of exact exchange falls from 100% at short range to 14% at long range, which is the inverse of the crystal's electronic permittivity, and is half way between at 0.4 Å.", "As the Fermi level rises through the gap, the defect's charge goes from +1 to −1. (+1/−1) lies 1.58 eV above the valence-band top and 0.34 eV below the conduction-band bottom. It takes more than one electron at once (negative U), and there the charge 0 lies 0.33 eV higher by a hydrogen-like estimate.", "Counting from the valence-band top, the study from r²SCAN's energies, in HSE06's gap of 1.7 eV, has (+1/−1) at 1.25 eV. That puts (+1/−1) 0.46 eV below HSE06's conduction-band bottom.", "At a charge of +1, it has 1 N at 1.03 Å. At a charge of −1, it has 4 Ca at 2.22 to 2.32 Å."]}, "run_times": {"this_property": ["Our DFT code, r²SCAN DFPT permittivity and Born charges with their ground state (20 atoms, 72 k-points, further k-points of its own for the field's response): 90 s on 16 vCPUs (AMD EPYC).", "Our DFT code, RPA@r²SCAN dielectric matrix at one q-point with its ground state (20 atoms, 2 k-points, 1,780 empty bands, 150 eV screening cutoff): 87 s on 16 vCPUs (Intel Xeon).", "Our DFT code, DD-RSH-CAM single point (20 atoms, 32 k-points): 65 s on 32 vCPUs (AMD EPYC).", "Our DFT code, r²SCAN single point (20 atoms, 24 k-points): 12 s on 4 vCPUs (Intel Xeon).", "Our DFT code, HSE06 single point (20 atoms, 32 k-points): 69 s on 32 vCPUs (Intel Xeon).", "Our DFT code, r²SCAN single point with band energies (20 atoms, 54 k-points, bands at 4 k-points): 23 s on 4 vCPUs (Intel Xeon).", "Our DFT code, r²SCAN DFPT Γ-point phonons, permittivity and Born charges with their ground state (20 atoms, 72 k-points, further k-points of its own for the field's response): 3.4 min on 16 vCPUs (AMD EPYC).", "pydefect, finite-size charge corrections, 14 runs: 2 to 3 s each on 4 vCPUs (AMD EPYC), summing to 35 s.", "Its runs, timed or not, include those on the perfect crystal, and the semilocal search for the defect's structures."]}}